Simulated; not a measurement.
{"material": "Pm-3m TiRu(100) on P4/mmm NbRu(101)", "family": "joints between two conductors", "design": {"substrate": "NbRu", "film": "TiRu", "fit": 1}, "method": "One abrupt interface between two stoichiometric slabs in vacuum, at 0 K, with the film strained to the substrate. Indices are on the axes of each space group's standard setting. Each crystal was relaxed beforehand in r²SCAN+rVV10 in VASP. The learned potential PET-MAD ranked its faces and endings, and with D3 chose the arrangement, and but for magnetic metals and some other magnets set the film's thinning and inner displacements and each slab's far face, which DFT holds as they are. r²SCAN+rVV10 in our DFT code (PAW, 480 eV, dipole correction) relaxed up to 6 Å on each side of the interface, and the same atoms of each slab alone, for up to three pairs of endings. The values are those of the pair with the highest work of separation less the cost of its two cuts, which is the potential's less what the bare slabs gain in DFT.", "check_against_measurements": {"summary": "The works were compared with published values for 30 pairs. The 6 pairs of solid elements, whose values rest on estimated surface energies, were 0.27 J/m² off (root mean square), but the 24 of a metal on a carbide, nitride or boride, mostly measured as liquid drops and then raised by 28% (the median by which the solid metals' calculated surface energies exceed their liquids' measured surface tensions), were 1.3 J/m² too high on average, and their differences hardly beat predicting none (1.15 against 1.26 J/m²). The work functions of 41 faces, nearly all of elements, were 0.31 eV off, and 0.11 eV too low on average. Works between other compounds, and the distance, are unchecked. About a fifth of the library was added after this comparison: most of its magnets, ordered alloys and semimetals, every crystal of over 24 atoms, and those with Pr, Nd or a noble gas.", "properties": {"work of separation": {"bar": "missed, with an error in a change of 1.18 J/m², against a bar of 0.45 and 1.44 for predicting no change", "least_change_taken_as_resolved": "1.45 J/m²"}, "contact potential": {"bar": "missed, with an error in a change of 0.41 eV, against a bar of 0.30 and 0.82 for predicting no change", "least_change_taken_as_resolved": "0.45 eV"}}}, "warnings": ["Nothing tests how far the two crystals would react in time, or whether this interface could be grown. Other faces, endings or oxygen contents can give very different values."], "substrate": {"formula": "NbRu", "space_group": "P4/mmm", "lattice_lengths_A": [3.039, 3.039, 3.399], "face": "(101)", "cells_in_the_ending": 1, "outer_planes_before_relaxing": "NbRu, NbRu at 2.3 Å", "on_the_relaxed_bare_face": "each element's outermost atom lies at a depth of 0.0 Å for Nb and 0.2 Å for Ru", "bare_work_function_eV": 4.51}, "film": {"formula": "TiRu", "space_group": "Pm-3m", "lattice_lengths_A": [3.064, 3.064, 3.064], "face": "(100)", "cells_in_the_ending": 1, "outer_planes_before_relaxing": "Ru, Ti at 1.5 Å", "on_the_relaxed_bare_face": "each element's outermost atom lies at a depth of 0.0 Å for Ru and 1.3 Å for Ti", "note": "The lattice lengths are the unstrained crystal's, and the bare levels the strained film's.", "bare_work_function_eV": 3.93}, "fit": "3 cells of TiRu(100) on 2 of NbRu(101), with [010] along [010], in 27.7 Å² and 48 atoms; the film is strained by −0.8% and −0.8% in the plane and +0.4% along its normal", "values": {"work_of_separation_J_per_m2": 5.1, "shortest_distance_across_A": 2.63, "contact_potential_eV": -0.57}, "standard_errors": {}, "definitions": {"work_of_separation_J_per_m2": "The energy to part the interface into two relaxed slabs, with the film still strained.", "shortest_distance_across_A": "The shortest distance between an atom of the substrate and one of the film.", "contact_potential_eV": "The film's work function less the substrate's, on the bare faces that join."}, "search": ["the learned potential PET-MAD, with D3's dispersion, relaxed 32 placings of 2 pairs of endings, and has a work of separation of 5.54 J/m² for this one", "NbRu ends, before relaxing and in one cell of its face, in NbRu, NbRu at 2.3 Å", "TiRu ends, before relaxing and in one cell of its face, in Ru, Ti at 1.5 Å"], "other_endings": ["in the same DFT with TiRu ending in Ti, Ru at 1.5 Å, which ranks 0.82 J/m² behind: contact potential −0.40 eV and work of separation 4.30 J/m², with a bare work function of 4.11 eV for TiRu and Ti–Ru nearest across (its joined cell's furthest atom, of Ru, moved 0.36 Å)"], "bonding": "shortest distance across 2.63 Å (Ru–Ru, the film's atom first); contacts within 1.17 times their covalent radii and 0.7 Å of both atoms' shortest: Ru–Ru 10.8 per nm² at 2.63–2.67 Å, Ru–Nb 28.9 per nm² at 2.65–3.23 Å, Ti–Nb 7.2 per nm² at 3.26–3.33 Å", "structure": {"cell_A": [[3.039, 0.0, 0.0], [0.0, 9.118, 0.0], [0.0, 0.0, 38.4]], "symbols": "Nb Ru Nb Ru Nb Ru Nb Ru Nb Ru Nb Ru Nb Ru Nb Ru Nb Ru Nb Ru Nb Ru Nb Ru Ti Ru Ti Ru Ti Ru Ti Ru Ti Ru Ti Ru Ti Ru Ti Ru Ti Ru Ti Ru Ti Ru Ti Ru", "substrate_atoms": 24, "positions_from_the_learned_potential_A": [[0.0, 3.11, 7.17], [1.53, 0.83, 7.4], [0.0, 0.82, 9.47], [1.52, 3.11, 9.38], [0.0, 3.04, 11.72], [1.52, 0.76, 11.72], [0.0, 0.52, 14.0], [1.52, 3.0, 13.82], [0.01, 2.6, 15.98], [1.52, 0.27, 16.37], [0.0, 0.55, 18.78], [1.53, 2.67, 17.99], [0.0, 7.66, 7.17], [1.53, 5.39, 7.4], [0.0, 5.38, 9.47], [1.52, 7.67, 9.38], [0.0, 7.6, 11.72], [1.52, 5.32, 11.72], [0.0, 5.2, 13.97], [1.52, 7.34, 14.08], [0.0, 7.24, 16.43], [1.53, 4.98, 16.2], [0.0, 4.76, 18.67], [1.52, 7.13, 18.4], [0.01, 1.0, 31.23], [1.53, 8.6, 29.8], [0.01, 1.0, 28.21], [1.53, 8.6, 26.69], [0.01, 1.0, 25.13], [1.52, 8.6, 23.65], [0.0, 1.02, 22.02], [1.52, 8.57, 20.64], [0.01, 7.08, 31.23], [1.53, 5.56, 29.8], [0.01, 7.08, 28.21], [1.53, 5.56, 26.69], [0.01, 7.08, 25.14], [1.53, 5.55, 23.65], [0.0, 7.08, 22.08], [1.52, 5.6, 20.65], [0.01, 4.04, 31.23], [1.53, 2.52, 29.8], [0.01, 4.04, 28.21], [1.53, 2.52, 26.69], [0.01, 4.04, 25.12], [1.53, 2.52, 23.64], [0.01, 4.02, 22.0], [1.52, 2.48, 20.58]], "relaxed_positions_A": [[0.0, 3.11, 7.17], [1.53, 0.83, 7.4], [0.0, 0.82, 9.47], [1.52, 3.11, 9.38], [0.0, 3.04, 11.72], [1.52, 0.76, 11.72], [0.0, 0.52, 14.04], [1.52, 3.04, 13.75], [0.0, 2.5, 15.94], [1.52, 0.2, 16.36], [0.0, 0.57, 18.78], [1.52, 2.64, 17.96], [0.0, 7.66, 7.17], [1.53, 5.39, 7.4], [0.0, 5.38, 9.47], [1.52, 7.67, 9.38], [0.0, 7.6, 11.72], [1.52, 5.32, 11.72], [0.0, 5.22, 14.03], [1.52, 7.34, 14.07], [0.0, 7.17, 16.48], [1.52, 4.91, 16.17], [0.0, 4.64, 18.73], [1.52, 7.09, 18.45], [0.0, 1.0, 31.23], [1.52, 8.59, 29.79], [0.0, 1.0, 28.21], [1.52, 8.59, 26.69], [0.0, 1.0, 25.13], [1.52, 8.6, 23.65], [0.0, 1.01, 22.01], [1.52, 8.54, 20.65], [0.0, 7.08, 31.23], [1.52, 5.55, 29.79], [0.0, 7.08, 28.21], [1.52, 5.55, 26.69], [0.0, 7.07, 25.16], [1.52, 5.55, 23.65], [0.0, 7.08, 22.12], [1.52, 5.61, 20.68], [0.0, 4.04, 31.23], [1.52, 2.51, 29.79], [0.0, 4.04, 28.21], [1.52, 2.52, 26.69], [0.0, 4.03, 25.13], [1.52, 2.52, 23.64], [0.0, 4.02, 22.0], [1.52, 2.49, 20.59]], "largest_force_eV_per_A": 0.067}, "run_times": ["structure search with the learned potential PET-MAD and D3 (48 atoms): 106 s on 16 vCPUs (AMD EPYC).", "r²SCAN+rVV10 relaxation of a slab in our DFT code, 5 runs (24 to 48 atoms): 36 to 117 s each on 16 vCPUs (AMD EPYC).", "r²SCAN+rVV10 single point of a slab in our DFT code, 5 runs (24 to 48 atoms): 17 to 166 s each on 16 vCPUs (AMD EPYC)."]}